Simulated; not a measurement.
{"series": "Knocking atoms off Si(100)-(2×1), with one OH and one H on each dimer, and every OH on the same side of the row, then modified (OH replaced by Cl: 1 in the cell, or 0.8 per nm²), along the normal", "what_changes": "the kicked atoms", "about": "These values are gathered from the members' own records, and the series may have further members that aren't given here. A pair of members is compared in the methods that have both. The methods disagree on it if two put it in opposite orders, each by more than any stated margin, and it's otherwise too close to tell if one is within that margin. Signs are counted likewise. A percentage is null where the mean size is within the margin. Agreement between methods doesn't show that they're right.", "quantities": [{"quantity": "the least kick that takes it off, in eV", "methods_and_checks": ["Molecular dynamics in r²SCAN in VASP, on few k-points, with each threshold found to within 3%. Where surfaces are compared, each has one site, chosen for its few bonds to the host, and beside a foreign atom if any is. It needn't be the easiest site. A group's atoms all get the same velocity, and the threshold for a recoil of just one of them could be quite different. A sample was searched again in other functionals. Three thresholds in r²SCAN were checked against electron-beam damage. A threshold's largest part is the energy to free an atom, which was checked by 24 elements' cohesive energies, without zero-point or spin–orbit terms. In r²SCAN those are a mean of 0.36 eV (6%) off, and the differences between elements 0.51 eV (25%), of which 94% have the right sign. The three thresholds meet the marks that were set beforehand, but those differences miss theirs, of 20%, so a comparison between elemental solids is rough."], "members": [{"member": "Cl from atom 82, with 1 bond to Si", "r²SCAN": 4.81}, {"member": "SiCl from atom 49, with 3 bonds to Si", "note": "After a weaker kick it comes back while moving fast sideways, and might then bounce off.", "r²SCAN": 9.83}]}, {"quantity": "the frozen removal energy, in eV", "methods_and_checks": ["In VASP, on few k-points. The energy to take the kicked atoms far away with every atom frozen, theirs and the slab's, as single points on the r²SCAN structure. The slab and the free atoms are each neutral, and each the lowest that a few starting spins led to. The other methods start from r²SCAN's electronic states, and only rVV10 has long-range dispersion. Nothing relaxes, so it's more than a desorption energy. It can't be measured."], "members": [{"member": "Cl from atom 82, with 1 bond to Si", "r²SCAN": 4.16, "r²SCAN+rVV10": 4.25, "PBEsol": 4.42, "RPBE": 3.93, "HSE06": 4.18}, {"member": "SiCl from atom 49, with 3 bonds to Si", "r²SCAN": 6.39, "r²SCAN+rVV10": 6.62, "PBEsol": 6.34, "RPBE": 5.61, "HSE06": 6.45}], "agreement": {"margin": 0.1, "all methods": {"on_each_member's_sign": {"agree": 2, "disagree": 0}, "on_each_pair's_order": {"agree": 1, "disagree": 0}}, "r²SCAN+rVV10 against r²SCAN": {"on_each_member's_sign": {"agree": 2, "disagree": 0}, "on_each_pair's_order": {"agree": 1, "disagree": 0}, "mean_difference": 0.16, "mean_absolute_difference_as_percent_of_the_mean_size": 3.0, "mean_absolute_difference_in_changes_between_members_as_percent_of_their_mean_size": 6.3}, "PBEsol against r²SCAN": {"on_each_member's_sign": {"agree": 2, "disagree": 0}, "on_each_pair's_order": {"agree": 1, "disagree": 0}, "mean_difference": 0.105, "mean_absolute_difference_as_percent_of_the_mean_size": 2.9, "mean_absolute_difference_in_changes_between_members_as_percent_of_their_mean_size": 13.9}, "RPBE against r²SCAN": {"on_each_member's_sign": {"agree": 2, "disagree": 0}, "on_each_pair's_order": {"agree": 1, "disagree": 0}, "mean_difference": -0.505, "mean_absolute_difference_as_percent_of_the_mean_size": 9.6, "mean_absolute_difference_in_changes_between_members_as_percent_of_their_mean_size": 24.7}, "HSE06 against r²SCAN": {"on_each_member's_sign": {"agree": 2, "disagree": 0}, "on_each_pair's_order": {"agree": 1, "disagree": 0}, "mean_difference": 0.04, "mean_absolute_difference_as_percent_of_the_mean_size": 0.8, "mean_absolute_difference_in_changes_between_members_as_percent_of_their_mean_size": 1.8}}}]}